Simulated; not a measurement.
{"formula": "Ir(SH)Se", "space_group": "P3m1", "property": "spin–orbit splittings at the band edges", "method": {"name": "r²SCAN with spin–orbit coupling", "program": "dft", "known_error": "In our tests on 11 semiconductors with no atom heavier than tellurium, r²SCAN's split-off energies were typically 5% under the measured ones (in Carrier and Wei, arXiv:cond-mat/0403409), while its gaps are usually too narrow, and its spin splittings have had only one test against measurement (Sakano et al., arXiv:1205.3005)."}, "notes": ["The bands, and so the gap, were made self-consistent with spin–orbit coupling, with no atom moved.", "Coordinates of k are in the reciprocal axes of the conventional cell.", "The remaining notes are on the crystal's structure and ground state.", "The gap in r²SCAN+rVV10 is typically 20 to 30% too narrow, by our tests.", "With spin–orbit coupling a gap in r²SCAN+rVV10 is usually too narrow, so it needn't be nearer the real one than the gap without."], "caution": "The crystal's structure or ground state is in some doubt; see the notes after the results.", "structure": {"cell": {"a": 3.685, "c": 5.588}, "sites": [["Ir", "1a", 0, 0, 0], ["H", "1b", "1/3", "2/3", 0.4251], ["Se", "1c", "2/3", "1/3", 0.7626], ["S", "1b", "1/3", "2/3", 0.1815]], "relaxed_in": "r²SCAN+rVV10", "starting_structure": "a calculated one from the Alexandria database"}, "values": {"r²SCAN_gap_without_the_coupling_eV": 1.6, "r²SCAN_gap_with_the_coupling_eV": 1.42, "valence_top_at": "near k = (0, 0.19, 0.33)", "conduction_bottom_at": "K", "valence_spin_splitting_meV": 54, "conduction_spin_splitting_meV": 230}, "ground_state": {"method": "r²SCAN+rVV10", "program": "dft", "energy_above_hull_meV_per_atom": 31, "magnetic_order": "none"}, "notes_on_the_results": {"notes": ["Without the coupling, neither edge is a threefold level that lies clear of the other bands, so no split-off energy is given.", "Spins at the valence edge: the band's two branches lie 54 meV apart, with their spins along [1 1 0]. The edge is a valley away from the k-points at which time reversal makes them meet, so it has no linear coefficient.", "Spins at the conduction edge: the band's two branches lie 225 meV apart, with their spins along [0 0 1]. The edge is a valley away from the k-points at which time reversal makes them meet, so it has no linear coefficient.", "The remaining notes are on the crystal's structure and ground state.", "The crystal's relaxation moved far from the starting structure.", "The crystal's relaxation began in space group Cm with 4 atoms in the primitive cell, and ended within 0.03 Å of the higher symmetry of space group P3m1."]}, "run_times": {"this_property": ["r²SCAN single point, 2 runs (4 atoms): 6 s (128 k-points) and 12 s (600 k-points) on 4 vCPUs (Intel Xeon).", "r²SCAN single point with band energies, 3 runs (4 atoms, 128 k-points): from 9 s (bands at 91 k-points) to 14 s (bands at 218 k-points) on 4 vCPUs (Intel Xeon), summing to 32 s.", "r²SCAN+SOC single point with band energies (4 atoms, 128 k-points, with a search for the band edges over many further k-points): 16 s on 4 vCPUs (Intel Xeon).", "Together these used 4.4 vCPU-minutes."]}}